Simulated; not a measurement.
{"formula": "LiMgAsO4", "space_group": "Cmcm", "property": "refractive index and optical absorption", "method": {"name": "r²SCAN by independent particles, moved to HSE06's gap, without excitons, local fields, phonons or spin–orbit coupling", "program": "dft", "known_error": "In our tests on 54 crystals with direct gaps over 1.2 eV, it missed the refractive index measured below the gap by 3% on average, while Abbe numbers were about a quarter too high, and absorption near the edge was often only half the measured."}, "notes": ["The remaining notes are on the crystal's structure and ground state.", "The gap in r²SCAN is typically 20 to 30% too narrow, by our tests."], "values": {"refractive_index_at_long_wavelengths": 1.7, "electronic_permittivity": 2.9, "refractive_index_at_589_nm": 1.72, "refractive_index_at_589_nm_by_polarisation": {"along a": 1.7, "along b": 1.73, "along c": 1.72}, "birefringence_at_long_wavelengths": 0.031, "birefringence_at_589_nm": 0.031, "abbe_number": 59, "onset_of_direct_absorption_at_1_per_μm_eV": 5.71, "onset_above_band_gap_eV": 0.26, "onset_of_direct_absorption_at_10_per_μm_eV": 6.78, "direct_absorption_at_589_nm_per_μm": 0, "efficiency_of_an_ideal_solar_cell_0.5_μm_thick_by_direct_absorption_percent": 0.0}, "structure": {"cell": {"a": 5.569, "b": 8.503, "c": 6.213}, "sites": [["Li", "4c", 0, 0.3352, 0.25], ["Mg", "4a", 0, 0, 0], ["As", "4c", 0, 0.6495, 0.25], ["O", "8f", 0, 0.239, 0.529], ["O", "8g", 0.239, 0.522, 0.25]], "relaxed_in": "r²SCAN", "starting_structure": "a calculated one from the Open Quantum Materials Database"}, "ground_state": {"method": "r²SCAN", "program": "dft", "energy_above_hull_meV_per_atom": 8, "magnetic_order": "none"}, "notes_on_the_results": {"notes": ["Every transition is moved up by 1.22 eV, which makes the least direct gap 5.50 eV, as in HSE06. The band gap in HSE06 is 5.45 eV, and without phonons nothing is absorbed between the two.", "The transition across r²SCAN's least direct gap, at Γ, is forbidden or nearly so: its Kane energy 2|p|²/m is under 0.01 eV. The first transition at that point whose mean Kane energy is 1 eV or more lies 0.16 eV higher.", "Some polarisation reaches 1 per μm at 5.66 eV, and at 6.63 eV all of them do, a spread of 0.97 eV. By axis, it is first reached at 5.66 eV along a, 6.55 eV along b and 6.63 eV along c.", "Up to 12 eV, the mean ε₂, smoothed by 0.1 eV, has peaks of 2.2 at 9.0 eV and 3.3 at 10.5 eV.", "The onsets share the error of HSE06's gap. In our tests on crystals other than halides to which it gave 4 to 6 eV, HSE06 missed 14 measured band gaps by 0.4 eV on average, nearly always too narrow, and 28 edges of absorption by as much, either way."]}, "run_times": {"this_property": ["HSE06 single point with band energies (14 atoms, 45 k-points, bands at 3 k-points): 10 s on 16 vCPUs (AMD EPYC).", "r²SCAN single point with independent-particle optics (14 atoms, 128 k-points, 64-point k-mesh for the optics, 88 bands, k·p interpolation between the k-points): 33 s on 4 vCPUs (AMD EPYC).", "r²SCAN single point with independent-particle optics (14 atoms, 128 k-points, 1 k-point for the optics, 23 empty bands): 9 s on 4 vCPUs (AMD EPYC).", "Together these used 5.5 vCPU-minutes."]}}